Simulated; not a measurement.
{"formula": "BaLaAgTe3", "space_group": "Cmcm", "property": "refractive index and optical absorption", "method": {"name": "r²SCAN+rVV10 by independent particles, moved to HSE06's gap, without excitons, local fields, phonons or spin–orbit coupling", "program": "dft", "known_error": "In our tests on 54 crystals with direct gaps over 1.2 eV, it missed the refractive index measured below the gap by 3% on average, while Abbe numbers were about a quarter too high, and absorption near the edge was often only half the measured."}, "notes": ["If p, d or f levels of Te form a band edge, spin–orbit coupling mixes them, which can brighten a weak or forbidden transition, though not one that parity forbids, and can shrink the spread between polarisations. r²SCAN+rVV10 misplaces the f levels of La, so the transitions from or to them are unreliable.", "The onsets share the error of HSE06's gap. In our tests on 80 compounds of Cu or Ag, HSE06 missed the measured gap by 0.35 eV on average, and was usually too narrow.", "Coordinates of k are in the reciprocal axes of the conventional cell.", "The remaining notes are on the crystal's structure and ground state.", "r²SCAN+rVV10 puts Cu's and Ag's filled d levels too high, so such a compound's gap is typically 0.6 to 1.1 eV too narrow, and can close.", "With spin–orbit coupling a gap in r²SCAN+rVV10 is usually too narrow, so it needn't be nearer the real one than the gap without."], "caution": "Some of these results are doubtful; see the notes after them.", "structure": {"cell": {"a": 4.611, "b": 15.068, "c": 11.797}, "sites": [["Ag", "4c", 0, 0.4708, 0.25], ["Ba", "4c", 0, 0.7529, 0.25], ["La", "4a", 0, 0, 0], ["Te", "4c", 0, 0.0815, 0.25], ["Te", "8f", 0, 0.357, 0.0612]], "relaxed_in": "r²SCAN+rVV10", "starting_structure": "a calculated one from the Alexandria database"}, "values": {"refractive_index_at_long_wavelengths": 2.78, "electronic_permittivity": 7.7, "refractive_index_at_589_nm": 3.19, "refractive_index_at_589_nm_by_polarisation": {"along a": 3.19, "along b": 3.2, "along c": 3.16}, "birefringence_at_long_wavelengths": 0.048, "birefringence_at_589_nm": 0.043, "abbe_number": null, "onset_of_direct_absorption_at_1_per_μm_eV": 2.09, "onset_above_band_gap_eV": 0.52, "onset_of_direct_absorption_at_10_per_μm_eV": 2.93, "direct_absorption_at_589_nm_per_μm": 1.1, "efficiency_of_an_ideal_solar_cell_0.5_μm_thick_by_direct_absorption_percent": 15.4}, "ground_state": {"method": "r²SCAN+rVV10", "program": "dft", "energy_above_hull_meV_per_atom": 0, "magnetic_order": "none"}, "notes_on_the_results": {"notes": ["Every transition is moved up by 0.28 eV, which makes the least direct gap 1.84 eV, as in HSE06. The band gap in HSE06 is 1.57 eV, and without phonons nothing is absorbed between the two.", "The transition across r²SCAN+rVV10's least direct gap, at the zone-boundary point k = (0, 1, 0), is weak: its Kane energy 2|p|²/m is 0.01 eV, as a mean over polarisations (0.00 along a, 0.00 along b and 0.04 along c). The first transition at that point whose mean Kane energy is 1 eV or more lies 1.03 eV higher.", "Some polarisation reaches 1 per μm at 1.95 eV, and at 2.37 eV all of them do, a spread of 0.42 eV. By axis, it is first reached at 1.95 eV along a, 2.09 eV along b and 2.37 eV along c.", "Up to 9 eV, the mean ε₂, smoothed, has peaks of 13 at 3.4 eV and 10 at 4.6 eV.", "Light of 589 nm lies above the direct gap, so the index there is the real part of a complex one, which we haven't tested and which can change fast with the wavelength. The mean index rises by 0.3155 from 656 to 486 nm, for an Abbe number of 6.9, which doesn't count, since the crystal absorbs at or near those wavelengths.", "Sunlight (AM1.5G) offers 26.7 mA/cm² above the band gap of 1.57 eV, of which a film 500 nm thick on a mirror, with no reflection at its front, absorbs 13.4. With only the radiative loss of a perfect absorber with that gap, a film's efficiency would be 15.4%.", "Spin–orbit coupling, which is left out, narrows the least direct gap by 0.17 eV, and may move the onsets by as much. The absorption at 589 nm could then be much stronger."]}, "run_times": {"this_property": ["HSE06 single point (12 atoms, 48 k-points): 2.3 min on 32 vCPUs (Intel Xeon).", "r²SCAN+rVV10 single point with independent-particle optics, 2 runs (12 atoms, 48 k-points): 54 s (1 k-point for the optics, 59 empty bands) and 16 min (105 empty bands) on 4 vCPUs (AMD EPYC).", "Together these used 2.3 vCPU-hours."]}}